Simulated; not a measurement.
{"material": "amorphous Al₆₁Ca₁₇B₁₄Si₈ oxide", "nominal_atomic_percent": {"Al": 24.85, "B": 5.7, "Ca": 6.92, "O": 59.27, "Si": 3.26}, "how_its_cells_were_made": "The learned potential PET-MAD-S 1.6 cooled 6 melts of about 98 atoms (starting temperature 3500 to 4100 K) at 97 to 110 K/ps, with its pressure corrected to DFT's, to 45% of their starting temperature, and then to 300 K in a few ps. VASP, in r²SCAN+rVV10 without spin, then relaxed each glass's atoms and volume at 0 K. Springs kept the hot anions from pairing. So fast a quench leaves more disorder than a real glass has, and the composition may really crystallise or unmix.", "caution": "Some of these results are doubtful; see the notes after them.", "cell": "Number 5 of 6. One cell's values scatter about the glass's.", "atoms_in_the_cell": {"Al": 24, "B": 6, "Ca": 6, "O": 57, "Si": 3}, "structure": {"method": "A learned potential's quench, last relaxed in r²SCAN+rVV10 by our DFT code.", "cubic_cell_side_angstrom": 10.587, "positions_angstrom": {"Al": [[3.45, 5.82, 10.46], [7.92, 8.46, 5.47], [6.27, 1.6, 3.45], [10.55, 7.19, 7.07], [6.26, 5.06, 0.36], [2.74, 6.21, 7.3], [9.14, 4.21, 0.74], [5.39, 7.94, 7.51], [8.91, 0.54, 9.64], [5.75, 10.44, 1.05], [0.61, 5.94, 9.61], [6.97, 8.6, 9.56], [1.05, 0.84, 4.21], [7.18, 4.83, 3.12], [10.39, 10.1, 6.93], [1.35, 7.8, 1.59], [7.04, 3.33, 7.28], [8.17, 6.12, 8.76], [0.91, 4.11, 4.72], [8.57, 5.42, 5.82], [1.69, 3.32, 0.13], [9.74, 8.37, 0.18], [4.99, 0.18, 8.67], [7.97, 0.5, 7.28]], "B": [[2.48, 6.26, 3.66], [2.74, 1.66, 8.51], [2.42, 2.35, 6.14], [2.89, 10.06, 2.07], [4.73, 4.21, 6.48], [3.6, 0.79, 4.21]], "Ca": [[2.46, 8.9, 9.56], [2.48, 8.53, 5.25], [5.01, 7.59, 2.13], [4.25, 3.75, 2.54], [9.52, 6.72, 3.45], [8.64, 9.95, 2.42]], "O": [[6.5, 3.28, 3.39], [8.71, 9.81, 6.29], [3.64, 6.93, 3.91], [0.24, 4.52, 10.59], [6.69, 0.42, 4.7], [2.28, 4.9, 3.85], [1.41, 6.61, 6.29], [2.57, 0.03, 3.33], [5.14, 9.04, 8.9], [6.82, 0.73, 2.05], [7.88, 4.89, 7.36], [3.76, 4.86, 6.89], [5.92, 5.55, 2.04], [2.98, 7.17, 0.9], [8.02, 2.01, 10.0], [0.51, 2.64, 3.78], [3.74, 7.62, 7.13], [0.52, 8.72, 7.72], [2.3, 5.95, 9.01], [10.0, 6.1, 8.36], [7.42, 5.7, 4.59], [10.48, 0.55, 2.88], [6.48, 8.91, 0.66], [6.0, 2.96, 8.62], [5.11, 5.98, 10.05], [1.39, 7.06, 3.24], [4.14, 10.31, 5.1], [6.82, 7.25, 8.2], [9.04, 7.19, 6.13], [2.0, 2.51, 9.21], [1.56, 3.35, 6.17], [2.6, 1.65, 4.93], [8.63, 5.1, 2.15], [1.43, 2.18, 1.38], [9.43, 2.66, 1.5], [8.0, 2.09, 6.69], [8.46, 7.61, 9.9], [7.57, 10.17, 8.83], [5.79, 0.46, 7.13], [3.02, 4.32, 0.64], [5.72, 3.58, 6.05], [4.21, 9.95, 1.73], [3.24, 0.43, 8.95], [6.13, 8.75, 6.01], [1.92, 9.5, 1.32], [8.01, 8.39, 3.79], [9.77, 0.66, 8.11], [3.15, 1.89, 7.19], [0.68, 7.53, 10.37], [7.91, 4.97, 10.17], [4.49, 1.58, 3.5], [0.81, 10.34, 5.54], [10.13, 8.1, 1.85], [10.04, 4.96, 5.03], [5.57, 0.93, 10.19], [5.94, 3.34, 0.62], [9.55, 10.09, 0.22]], "Si": [[0.09, 2.05, 2.27], [5.65, 10.33, 5.67], [6.45, 2.35, 10.05]]}}, "density": {"method": "The volume that VASP's r²SCAN+rVV10 gave after the learned potential's quench.", "known_error": "It was 4% from the measured density (root mean square) in 45 oxide glasses and dense films.", "g_per_cm3": 2.73}, "thermal_conductivity": {"method": "Calculated by the harmonic theory of Allen and Feldman, in r²SCAN+rVV10 without spin, by our plane-wave PAW DFT code. That relaxed the cell's atoms again at its volume, to 0.003 eV/Å, and found its force constants by perturbation theory, at 500 eV and Γ. They were interpolated to 4×4×4 wavevectors, with the long-ranged forces of the Born charges. A mode's diffusivity sums its couplings to the others by the heat flux, and we gave that sum's delta function a Gaussian's standard deviation of 1.5 meV, which is four spacings of the lower half of the modes. The modes have Bose–Einstein statistics, and the structure is frozen at every temperature. Anharmonicity, the long free paths of sound waves, any electrons' heat and a film's interfaces are left out.", "known_error": "It usually reads low, and it failed its check on films. For about 55 bulk oxide glasses at room temperature, it gave a median 0.8 of the measured value, and 0.65 to 1.1 for eight in ten. About a quarter of those were measured as diffusivities, which we multiplied by our own heat capacities. For 19 oxide and nitride films the median was 0.8 too, but that range was 0.5 to 1.6, and it predicted the changes between one laboratory's films no better than assuming none. In–Zn and In–Ga–Zn oxides read 0.45 to 0.75, and no oxide of Hf or Zr could be checked. Other temperatures are nearly unchecked, and the cold values can be much lower still, as Si₃N₄'s was at 100 K.", "at_300_k_w_per_m_k": 1.03, "along_x_y_and_z_at_300_k_w_per_m_k": [1.04, 1.02, 1.03], "by_temperature_w_per_m_k": {"100 K": 0.482, "150 K": 0.695, "200 K": 0.845, "250 K": 0.952, "300 K": 1.03, "400 K": 1.13, "500 K": 1.19, "600 K": 1.23}}, "dielectric_response": {"method": "Perturbation theory in r²SCAN+rVV10 by our DFT code, on a shifted 2×2×2 mesh, with the ions' part from the harmonic modes at Γ. One soft mode can dominate that part in a cell.", "known_error": "These weren't themselves checked against measurements. In 356 oxide cells both constants were a median 2% above those of a method in VASP, whose static constant erred by about 25% against measured oxides. That one was 1.6 to 1.8 times too high for five of nine films with much La or Zr, and only 0.4 to 0.6 of the four highest measured constants, those of Nb₂O₅, SrTa₂O₆, LaLuO₃ and a bismuth borate.", "electronic_dielectric_constant": 2.62, "static_dielectric_constant": 7.61, "mean_born_charges_e": {"Al": 2.63, "B": 2.16, "Ca": 2.34, "O": -1.74, "Si": 3.0}}, "notes_on_the_results": {"caution": ["In this cell, as last relaxed in r²SCAN+rVV10 by our DFT code, boron has only two neighbours within 2 Å at 1 of 6 sites. The learned potential's fast quench often leaves such atoms, which a real glass needn't have. In r²SCAN+rVV10, cells with them typically have a harmonic mode at 1,800 to 2,100 cm⁻¹, which cells without them lack."]}, "run_times": ["r²SCAN+rVV10 relaxation, perturbation theory with a field and Allen–Feldman sums in our DFT code (96 atoms): 367 s on 16 vCPUs (AMD EPYC)."]}